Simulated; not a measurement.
{"title": "The resistivity that dilute C adds to Al3Ta", "method": "Plane-wave PAW DFT in our DFT code, at 570 eV with a Fermi–Dirac smearing of 0.1 eV. In a small cell of 64 sites, r²SCAN relaxed each defect from one or more shaken starts with no symmetry, and the lowest end was searched for lower electronic and magnetic states in each functional but LAK, which is run without spin, and only where r²SCAN finds no moment. A moment that gains under 0.01 eV is dropped. That form, and up to two within 0.2 eV of it, were then relaxed with their symmetry held in a large cell of 256 sites at the crystal's own lattice, which chose between them. The resistivity is that of a lone defect in the infinite metal, to all orders in the large cell's self-consistent potential (on 3×3×3 k-points), and is averaged over its equivalent sites and orientations. One at.% is one defect for each 100 of the crystal's atoms. PBEsol, RPBE and LAK take the same structure, scaled to their own volume of the crystal. It's the cold, dilute limit, with no phonons, clusters or Kondo effect, and with no spin–orbit coupling unless that is named.", "our tests": "In our r²SCAN tests on about ten symmetric defects in six good metals, a denser mesh or a smearing of 0.04 eV changed the resistivity by at most 2%, and a cell of half the size by at most 4% (or 5% for one very weak scatterer). On 28 impurities' places, about twice as many fresh starts of the same kinds found nothing lower by more than about 0.01 eV, but other kinds of start often did. The functionals' spread is no bound on the error. Every guest between the sites also had a separate search, which began with it in a host atom's place. That found a lower form for about one in twelve, all in compounds, and their records give that form or tell of it. About half of all the guests between the sites also had a wider search in VASP, which led to a form lower than ours for about 4% of them, so some of the rest probably have one too. Where H, B, C, N, O, F, P, S, Cl or Ar stands for a host atom, it was also searched from farther off that site. That found a lower form or pair at about one site in five, as their records say. Other guests had that search only in a few roomy hosts. About 600 of the searched sites also had a wider search in VASP, which led to a still lower form or pair at about 4% of them, so some of the rest probably have one too.", "lab check": "This method passed its lab check on elemental metals. The main method differed from the measured residual resistivities of 67 solutes and vacancies, in 12 elemental metals, by 30% on average, where our limit for passing is 35%. The 6 vacancies were off by a factor of 1.6 on average (5 too high), and the 12 solutes in cobalt by a factor of 1.6 on average (11 too low). The worst was a magnetic solute, too low by a factor of 4.9 in r²SCAN, but within a quarter in three other functionals. The main method differed from 6 less certain values, among them Ru's only two, by a factor of 2.3 on average. We found no measurement for Rh, Ir or a compound.", "host": {"formula": "Al3Ta", "structure": "D022", "space group": "I4/mmm (139)", "a, b and c in r²SCAN, Å": [3.835, 3.835, 8.505]}, "defects": [{"defect": "C between the sites", "the added resistivity in the dilute limit, in µΩ·cm per at.%, as a mean over directions": {"r²SCAN": 85.0, "PBEsol": 73.8, "RPBE": 73.1, "LAK": 74.5}, "the methods' range, as % of their mean": 16, "that resistivity along each axis, in r²SCAN": {"a": 89.8, "c": 75.2}, "that resistivity from the small cell, in r²SCAN": {"relaxed": 115.0, "relaxed, with spin–orbit coupling": 161.0}, "the relaxed defect, in r²SCAN": {"nearest atoms' distances from it, Å (and those of their sites in the perfect crystal)": ["2 Al at 1.99 (1.92)", "2 Ta at 2.05 (1.92)", "2 Al at 2.17 (2.13)"], "largest move of a host atom, Å": 0.13, "swelling of the crystal at a fixed number of sites, Å³, from the stress": 8.8, "Bader charge, e": -3.1, "host atoms' median Bader charges, e": {"Ta": -1.31}}, "search": {"starts": 6, "of which ended in this form": 2, "next lowest ends, in r²SCAN": [{"eV higher, in the small cell": 0.88, "nearest atoms": {"Al": 5, "Ta": 1}, "shortest distance, Å": 2.01}]}, "doubts": ["Some of these results are doubtful; see the notes after them."], "notes_on_the_results": {"doubts": ["Defects add very much in this crystal, as they do in semimetals. The value is only the slope at vanishing concentration, with the pure, cold crystal's Fermi level. A whole at.% would shift and blur the bands, and may add far less, as it may at room temperature.", "The small cell's value is 35% higher, so the large one's may not have converged.", "Spin–orbit coupling, which these values lack, raises the small cell's by 40%.", "In r²SCAN the program warns that the defect's disturbance fills the supercell."]}}, {"defect": "C beside a vacancy on the Ta site", "the added resistivity in the dilute limit, in µΩ·cm per at.%, as a mean over directions": {"r²SCAN": 173.0, "PBEsol": 161.0, "RPBE": 170.0, "LAK": 174.0}, "the methods' range, as % of their mean": 8, "that resistivity along each axis, in r²SCAN": {"a": 185.0, "c": 149.0}, "that resistivity from the small cell, in r²SCAN": {"relaxed": 176.0, "with the host's atoms left on their sites": 222.0, "relaxed, with spin–orbit coupling": 315.0}, "the relaxed defect, in r²SCAN": {"nearest atoms' distances from it, Å (and those of their sites in the perfect crystal)": ["1 Al at 2.05 (1.91)", "2 Al at 2.13 (2.12)", "1 Al at 2.22 (2.32)", "2 Al at 2.22 (2.85)"], "largest move of a host atom, Å": 0.69, "distance from the site's middle, Å": 1.27, "swelling of the crystal at a fixed number of sites, Å³, from the stress": -2.2, "Bader charge, e": -3.3, "host atoms' median Bader charges, e": {"Ta": -1.28}}, "search": {"starts": 6, "of which ended in this form": 2, "next lowest ends, in r²SCAN": [{"eV higher, in the large cell": 0.02, "nearest atoms": {"Al": 4, "Ta": 1}, "shortest distance, Å": 1.93}, {"eV higher, in the small cell": 0.64, "nearest atoms": {"Al": 5, "Ta": 1}, "shortest distance, Å": 1.98}, {"eV higher, in the small cell": 1.22, "nearest atoms": {"Al": 5}, "shortest distance, Å": 1.96}]}, "doubts": ["Some of these results are doubtful; see the notes after them."], "notes_on_the_results": {"doubts": ["Defects add very much in this crystal, as they do in semimetals. The value is only the slope at vanishing concentration, with the pure, cold crystal's Fermi level. A whole at.% would shift and blur the bands, and may add far less, as it may at room temperature.", "A host atom has moved 0.69 Å from its site, so the name says only how the defect began, and the method is less reliable for it.", "Spin–orbit coupling, which these values lack, raises the small cell's by 79%.", "Another form lies within 0.04 eV, and may be the real one."]}}, {"defect": "C bound to a vacancy on the Al site 2b", "the added resistivity in the dilute limit, in µΩ·cm per at.%, as a mean over directions": {"r²SCAN": 37.5, "PBEsol": 34.1, "RPBE": 33.0, "LAK": 35.3}, "the methods' range, as % of their mean": 13, "that resistivity along each axis, in r²SCAN": {"a": 37.0, "c": 38.6}, "that resistivity from the small cell, in r²SCAN": {"relaxed": 36.5, "with the host's atoms left on their sites": 46.2, "relaxed, with spin–orbit coupling": 72.6}, "the relaxed defect, in r²SCAN": {"nearest atoms' distances from it, Å (and those of their sites in the perfect crystal)": ["2 Ta at 2.03 (1.92)", "1 Al at 2.05 (2.00)", "2 Al at 2.10 (2.13)"], "largest move of a host atom, Å": 0.11, "distance from the site's middle, Å": 1.83, "swelling of the crystal at a fixed number of sites, Å³, from the stress": 3.6, "Bader charge, e": -2.69, "host atoms' median Bader charges, e": {"Ta": -1.29}}, "search": {"starts": 6, "of which ended in this form": 4, "next lowest ends, in r²SCAN": [{"eV higher, in the small cell": 1.69, "nearest atoms": {"Al": 3, "Ta": 3}, "shortest distance, Å": 1.97}]}, "doubts": ["Some of these results are doubtful; see the notes after them."], "notes_on_the_results": {"doubts": ["Defects add very much in this crystal, as they do in semimetals. The value is only the slope at vanishing concentration, with the pure, cold crystal's Fermi level. A whole at.% would shift and blur the bands, and may add far less, as it may at room temperature.", "Spin–orbit coupling, which these values lack, raises the small cell's by 99%."]}}, {"defect": "C bound to a vacancy on the Al site 4d", "the added resistivity in the dilute limit, in µΩ·cm per at.%, as a mean over directions": {"r²SCAN": 90.2, "PBEsol": 86.4, "RPBE": 87.8, "LAK": 90.1}, "the methods' range, as % of their mean": 4, "that resistivity along each axis, in r²SCAN": {"a": 83.5, "c": 104.0}, "that resistivity from the small cell, in r²SCAN": {"relaxed": 86.1, "with the host's atoms left on their sites": 97.7, "relaxed, with spin–orbit coupling": 154.0}, "the relaxed defect, in r²SCAN": {"nearest atoms' distances from it, Å (and those of their sites in the perfect crystal)": ["2 Al at 1.96 (1.92)", "2 Ta at 2.04 (1.92)", "1 Al at 2.11 (2.07)"], "largest move of a host atom, Å": 0.19, "distance from the site's middle, Å": 2.18, "swelling of the crystal at a fixed number of sites, Å³, from the stress": 5.7, "Bader charge, e": -2.76, "host atoms' median Bader charges, e": {"Ta": -1.29}}, "search": {"starts": 6, "of which ended in this form": 3, "next lowest ends, in r²SCAN": [{"eV higher, in the small cell": 1.82, "nearest atoms": {"Al": 1, "Ta": 2}, "shortest distance, Å": 2.03}, {"eV higher, in the small cell": 3.19, "nearest atoms": {"Al": 3, "Ta": 3}, "shortest distance, Å": 1.91}]}, "doubts": ["Some of these results are doubtful; see the notes after them."], "notes_on_the_results": {"doubts": ["Defects add very much in this crystal, as they do in semimetals. The value is only the slope at vanishing concentration, with the pure, cold crystal's Fermi level. A whole at.% would shift and blur the bands, and may add far less, as it may at room temperature.", "Spin–orbit coupling, which these values lack, raises the small cell's by 79%."]}}], "where it sits": {"about": "Each place's energy over the lowest one's, in eV, with any host atom that it replaces returned to the crystal. Vibrations are left out, and this doesn't say how much dissolves. The energies depend on the host's chemical potentials, and are given at the two outer bounds, where one of its own point defects costs nothing. A compound that forms a second phase first can stop an eV or more short of either. A functional is left out if those defects lack it, or if in it they would form by themselves. A place that is lowest at both bounds is lowest at any composition, and otherwise these don't settle it.", "at the bound that is rich in Al": {"between the sites": {"r²SCAN": 0.0, "PBEsol": 0.0, "RPBE": 0.0}, "beside a vacancy on the Ta site": {"r²SCAN": 0.04, "PBEsol": 0.06, "RPBE": 0.03}, "bound to a vacancy on the Al site 2b": {"r²SCAN": 0.98, "PBEsol": 1.0, "RPBE": 0.71}, "bound to a vacancy on the Al site 4d": {"r²SCAN": 1.59, "PBEsol": 1.57, "RPBE": 1.27}}, "at the bound that is rich in Ta": {"between the sites": {"r²SCAN": 0.0, "PBEsol": 0.0, "RPBE": 0.0}, "beside a vacancy on the Ta site": {"r²SCAN": 2.52, "PBEsol": 2.32, "RPBE": 2.04}, "bound to a vacancy on the Al site 2b": {"r²SCAN": 0.15, "PBEsol": 0.24, "RPBE": 0.04}, "bound to a vacancy on the Al site 4d": {"r²SCAN": 0.77, "PBEsol": 0.82, "RPBE": 0.6}}, "halfway between those": {"between the sites": {"r²SCAN": 0.0, "PBEsol": 0.0, "RPBE": 0.0}, "beside a vacancy on the Ta site": {"r²SCAN": 1.28, "PBEsol": 1.19, "RPBE": 1.04}, "bound to a vacancy on the Al site 2b": {"r²SCAN": 0.57, "PBEsol": 0.62, "RPBE": 0.37}, "bound to a vacancy on the Al site 4d": {"r²SCAN": 1.18, "PBEsol": 1.19, "RPBE": 0.94}}}, "series": ["The resistivity of C between the sites in conductors for wiring (those whose own defects typically add over 60 µΩ·cm per at.%)", "The resistivity of foreign atoms between the sites of Al3Ta", "The resistivity of C in place of an atom in conductors for wiring (those whose own defects typically add over 60 µΩ·cm per at.%)", "The resistivity of foreign atoms on the Ta site of Al3Ta", "The resistivity of foreign atoms on the Al site 2b of Al3Ta", "The resistivity of foreign atoms on the Al site 4d of Al3Ta"], "structures, in r²SCAN": {"crystal": {"primitive vectors, Å": [[0.0, -3.8354, 0.0], [-3.8354, 0.0, 0.0], [1.9177, -1.9177, -4.2526]], "atoms, Å": ["Ta 0 0 0", "Al -1.9177 -1.9177 0", "Al 0 -1.9177 -2.1263", "Al -1.9177 -3.8354 -2.1263"], "supercell, in primitive vectors": [[-2, 2, 4], [-1, -3, 2], [3, 1, 2]]}, "C between the sites": {"place in the crystal, Å": [-1.918, 0.0, 0.0], "nearest atoms, from there": ["C 0 0 0", "Al 0 -1.993 0", "Al 0 1.993 0", "Ta -2.047 0 0", "Ta 2.047 0 0", "Al 0 0 2.167", "Al 0 0 -2.167", "Al -1.967 -1.934 -2.133", "Al 1.967 -1.934 -2.133", "Al -1.967 -1.934 2.133", "Al 1.967 1.934 2.133", "Al -1.967 1.934 2.133", "Al -1.967 1.934 -2.133", "Al 1.967 -1.934 2.133", "Al 1.967 1.934 -2.133", "Ta 1.932 -3.843 0", "Ta -1.932 -3.843 0", "Ta -1.932 3.843 0", "Ta 1.932 3.843 0", "Al 3.886 -1.955 0", "Al -3.886 -1.955 0", "Al -3.886 1.955 0", "Al 3.886 1.955 0", "Al 0 -3.837 2.127", "Al 0 -3.837 -2.127", "Al 0 3.837 2.127", "Al 0 3.837 -2.127"]}, "C beside a vacancy on the Ta site": {"place in the crystal, Å": [0.0, 0.0, 0.0], "nearest atoms, from there": ["C 0.225 0 -1.246", "Al 1.443 -1.426 -0.064", "Al 1.443 1.426 -0.064", "Al -1.812 -1.82 0.03", "Al -1.812 1.82 0.03", "Al -1.832 0 -2.08", "Al 0.003 -1.895 -2.195", "Al 0.003 1.895 -2.195", "Al -1.945 0 2.161", "Al -0.008 1.948 2.183", "Al -0.008 -1.948 2.183", "Al 1.952 0 2.203", "Al 1.984 0 -2.29", "Ta -0.006 -3.803 0.007", "Ta -0.006 3.803 0.007", "Ta -3.809 0 0.013", "Ta 3.815 0 0.008", "Al -0.005 0 4.216", "Al 0.016 0 -4.33", "Al 1.907 -3.792 -2.1", "Al 1.907 3.792 -2.1", "Al -3.807 -1.906 -2.105", "Al -3.807 1.906 -2.105", "Al 3.81 -1.915 -2.101", "Al 3.81 1.915 -2.101"]}, "C bound to a vacancy on the Al site 2b": {"place in the crystal, Å": [-1.918, -1.918, 0.0], "nearest atoms, from there": ["C 0 1.832 0", "Al 0 -1.865 2.041", "Al 0 -1.865 -2.041", "Ta 1.965 -1.947 0", "Ta -1.965 -1.947 0", "Al 0 1.852 2.097", "Al 0 1.852 -2.097", "Ta -2.022 1.945 0", "Ta 2.022 1.945 0", "Al -1.953 -0.018 -2.091", "Al 1.953 -0.018 -2.091", "Al -1.953 -0.018 2.091", "Al 1.953 -0.018 2.091", "Al 0 -3.795 0", "Al 3.85 -0.033 0", "Al -3.85 -0.033 0", "Al 0 3.884 0", "Ta 0 0.009 4.214", "Ta 0 0.009 -4.214", "Al -1.911 -3.827 2.118", "Al 1.911 -3.827 2.118", "Al 1.911 -3.827 -2.118", "Al -1.911 -3.827 -2.118"]}, "C bound to a vacancy on the Al site 4d": {"place in the crystal, Å": [0.0, -1.918, -2.126], "nearest atoms, from there": ["C 0 0 2.183", "Al 1.866 -1.906 -0.021", "Al -1.866 -1.906 -0.021", "Al 1.866 1.906 -0.021", "Al -1.866 1.906 -0.021", "Al 1.941 0 1.941", "Al -1.941 0 1.941", "Al 0 -1.866 -2.032", "Al 0 1.866 -2.032", "Ta -1.954 0 -2.146", "Ta 1.954 0 -2.146", "Ta 0 -2.045 2.178", "Ta 0 2.045 2.178", "Al 3.823 0 -0.025", "Al -3.823 0 -0.025", "Al 0 -3.85 -0.004", "Al 0 3.85 -0.004", "Al 0 0 -4.228", "Al 0 0 4.294"]}}, "run_times": ["r²SCAN relaxation of the perfect crystal in our DFT code (4 atoms): 15 s on 8 vCPUs (AMD EPYC).", "r²SCAN relaxations from several starts, without symmetry, in our DFT code, 4 runs (64 to 65 atoms): 792 to 1,404 s each on 16 vCPUs (AMD EPYC, Intel Xeon, Intel Xeon 6975P-C).", "r²SCAN search for lower electronic states in our DFT code, 4 runs (64 to 65 atoms): 443 to 752 s each on 16 vCPUs (AMD EPYC 9755, Intel Xeon, Intel Xeon 6975P-C).", "PBEsol stresses of the perfect crystal, for its volume, in our DFT code (4 atoms): 20 s on 8 vCPUs (AMD EPYC).", "PBEsol search for lower electronic states in our DFT code, 4 runs (64 to 65 atoms): 180 to 518 s each on 16 vCPUs (Intel Xeon, Intel Xeon 6975P-C).", "RPBE stresses of the perfect crystal, for its volume, in our DFT code (4 atoms): 20 s on 8 vCPUs (AMD EPYC).", "RPBE search for lower electronic states in our DFT code, 4 runs (64 to 65 atoms): 104 to 265 s each on 16 vCPUs (AMD EPYC, Intel Xeon, Intel Xeon 6975P-C).", "r²SCAN relaxation in our DFT code, 4 runs (256 to 257 atoms): 248 to 1,236 s each on 16 vCPUs (AMD EPYC, AMD EPYC 9R45, Intel Xeon, Intel Xeon 6975P-C).", "r²SCAN residual resistivity in our DFT code, 11 runs (64 to 257 atoms): 75 to 2,486 s each on 16 vCPUs (AMD EPYC, Intel Xeon, Intel Xeon 6975P-C, Intel Xeon Platinum 8488C).", "PBEsol residual resistivity in our DFT code, 4 runs (256 to 257 atoms): 295 to 1,571 s each on 16 vCPUs (AMD EPYC, Intel Xeon).", "RPBE residual resistivity in our DFT code, 4 runs (256 to 257 atoms): 528 to 1,161 s each on 16 vCPUs (AMD EPYC, Intel Xeon, Intel Xeon 6975P-C).", "LAK stresses of the perfect crystal, for its volume, in our DFT code (4 atoms): 43 s on 8 vCPUs (AMD EPYC).", "LAK residual resistivity in our DFT code, 3 runs (256 to 257 atoms): 426 to 1,454 s each on 16 vCPUs (AMD EPYC, Intel Xeon 6975P-C, Intel Xeon Platinum 8488C).", "r²SCAN+SOC residual resistivity in our DFT code, 4 runs (64 to 65 atoms): 2,095 to 5,514 s each on 16 vCPUs (AMD EPYC, Intel Xeon, Intel Xeon 6975P-C).", "r²SCAN single point on the perfect supercell in our DFT code, 2 runs (64 to 256 atoms): 18 to 87 s each on 16 vCPUs (AMD EPYC, Intel Xeon 6975P-C).", "PBEsol single point on the perfect supercell in our DFT code (256 atoms): 86 s on 16 vCPUs (AMD EPYC 9755).", "RPBE single point on the perfect supercell in our DFT code (256 atoms): 46 s on 16 vCPUs (AMD EPYC).", "r²SCAN stresses of the perfect crystal, for its volume, in our DFT code (4 atoms): 24 s on 8 vCPUs (AMD EPYC).", "r²SCAN relaxation in our DFT code, in which at least one calculation stopped for want of memory: 543 s on 16 vCPUs (Intel Xeon 6975P-C).", "r²SCAN relaxation in our DFT code (256 atoms): 34 s on one H100.", "LAK residual resistivity in our DFT code, in which at least one calculation stopped for want of memory: 376 s on 16 vCPUs (AMD EPYC).", "LAK residual resistivity in our DFT code (256 atoms): 38 s on one H100."]}